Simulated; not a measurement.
{"formula": "Mg4GeSi", "space_group": "P4/mmm", "property": "Seebeck coefficient against doping and temperature", "of": {"carriers": "electrons"}, "method": {"name": "Boltzmann equation at a constant relaxation time, on HSE06's bands with spin–orbit coupling, as our own script fitted them to its levels and r²SCAN's", "program": "The DFT code and BoltzTraP2 26.3.1", "known_error": "In our tests on 16 doped crystals with gaps under 1 eV in r²SCAN, it missed 66 measured coefficients by 20 μV/K in the median, and nine in ten by under 70."}, "notes": ["BoltzTraP2 interpolated the bands from 411 k-points that symmetry leaves distinct, and misses further points near the edges by about 1 meV.", "The undoped values hang on the gap, and the coefficient above all on the assumption that electrons and holes have the same relaxation time. At 300 K they hold only for a perfect crystal, since a real one's defects can outnumber so few carriers.", "Each mass is that of one parabolic band with as many electrons and the same conductivity or Seebeck coefficient. Those are of the electrons alone, and count the undoped crystal's own among them.", "The values without an axis are for grains of all orientations side by side.", "While one sign of carrier conducts, the coefficient depends on how the relaxation time changes with energy, and not on its length. The second set of values has scattering in proportion to the density of states, which in doped crystals missed measurements by more, nearly always falling short, and sometimes had the wrong sign.", "Doping only moves the Fermi level in the static crystal's bands, which is crude at 10²¹ per cm³. Phonon drag and polarons are left out, and whether the crystal can be so doped or so heated isn't calculated."], "caution": "Some of these results are doubtful; see the notes after them.", "structure": {"cell": {"a": 4.491, "c": 6.352}, "sites": [["Mg", "4i", 0, 0.5, 0.2507], ["Ge", "1a", 0, 0, 0], ["Si", "1d", 0.5, 0.5, 0.5]], "relaxed_in": "r²SCAN", "starting_structure": "a calculated one from the Open Quantum Materials Database"}, "values": {"net_doping_per_cm3": [1e+18, 1e+19, 1e+20, 1e+21], "seebeck_coefficient_microvolt_per_K": {"300 K": [-327, -158, -72, null], "600 K": [-250, -272, -140, null], "900 K": [-34, -220, -200, null]}, "seebeck_coefficient_with_scattering_by_density_of_states_microvolt_per_K": {"300 K": [-257, -87, -19, null], "600 K": [-308, -171, -52, null], "900 K": [-206, -202, -90, null]}, "seebeck_coefficient_by_axis_microvolt_per_K": {"a": {"300 K": [-332, -166, -76, null], "600 K": [-247, -282, -145, null], "900 K": [-32, -224, -205, null]}, "c": {"300 K": [-320, -148, -66, null], "600 K": [-257, -256, -131, null], "900 K": [-37, -212, -191, null]}}, "conductivity_over_relaxation_time_1e18_per_ohm_m_s": {"300 K": [0.11, 1.0, 8.4, null], "600 K": [0.15, 0.92, 8.2, null], "900 K": [0.86, 1.2, 8.0, null]}, "conductivity_over_relaxation_time_by_axis_1e18_per_ohm_m_s": {"a": {"300 K": [0.091, 0.88, 8.3, null], "600 K": [0.14, 0.85, 8.1, null], "900 K": [0.84, 1.2, 8.0, null]}, "c": {"300 K": [0.14, 1.2, 8.6, null], "600 K": [0.17, 1.0, 8.3, null], "900 K": [0.9, 1.3, 8.0, null]}}, "undoped_seebeck_coefficient_microvolt_per_K": {"300 K": -113, "600 K": -16, "900 K": -1}, "undoped_seebeck_coefficient_with_scattering_by_density_of_states_microvolt_per_K": {"300 K": -611, "600 K": -308, "900 K": -202}, "undoped_seebeck_coefficient_by_axis_microvolt_per_K": {"a": {"300 K": -55, "600 K": 0, "900 K": 1}, "c": {"300 K": -201, "600 K": -44, "900 K": -6}}, "undoped_conductivity_over_relaxation_time_1e18_per_ohm_m_s": {"300 K": 0.00075, "600 K": 0.12, "900 K": 0.85}, "undoped_conductivity_over_relaxation_time_by_axis_1e18_per_ohm_m_s": {"a": {"300 K": 0.00068, "600 K": 0.11, "900 K": 0.83}, "c": {"300 K": 0.00089, "600 K": 0.13, "900 K": 0.89}}, "undoped_carriers_of_each_sign_per_cm3": {"300 K": 4300000000000000.0, "600 K": 7.2e+17, "900 K": 5.7e+18}, "fermi_level_above_the_conduction_band_bottom_eV": {"300 K": [-0.03, 0.05, 0.2, null], "600 K": [-0.11, 0.0, 0.18, null], "900 K": [-0.12, -0.06, 0.14, null]}, "conductivity_mass_in_electron_masses": {"300 K": [0.27, 0.28, 0.34, null], "600 K": [0.3, 0.31, 0.34, null], "900 K": [0.33, 0.33, 0.35, null]}, "seebeck_mass_in_electron_masses": {"300 K": [0.27, 0.31, 0.54, null], "600 K": [0.39, 0.42, 0.6, null], "900 K": [0.55, 0.57, 0.7, null]}, "highest_power_factor_over_relaxation_time_1e10_W_per_m_K2_s": {"300 K": 8.7, "600 K": 35, "900 K": 75}, "doping_at_that_power_factor_per_cm3": {"300 K": 8e+20, "600 K": 9e+20, "900 K": 1e+21}, "seebeck_coefficient_at_that_power_factor_microvolt_per_K": {"300 K": -38, "600 K": -73, "900 K": -102}, "with_a_coefficient_of_at_least_100_microvolt_per_K": {"highest_power_factor_over_relaxation_time_1e10_W_per_m_K2_s": {"300 K": 3.5, "600 K": 23}, "doping_at_that_power_factor_per_cm3": {"300 K": 4e+19, "600 K": 3e+20}, "seebeck_coefficient_at_that_power_factor_microvolt_per_K": {"300 K": -100, "600 K": -100}}, "gap_of_these_bands_eV": 0.39}, "ground_state": {"method": "r²SCAN", "program": "dft", "energy_above_hull_meV_per_atom": 0, "magnetic_order": "none"}, "notes_on_the_results": {"notes": ["The bands are r²SCAN's, corrected by a fit to HSE06's own levels at 44 k-points. Near the edges the fit misses a point that is left out of it by about 3 meV, on average.", "The bands have a gap of 0.39 eV, against a gap of 0.29 eV in r²SCAN with spin–orbit coupling.", "Within 0.3 eV of their bottom, the conduction bands have minima at M (one valley), at Γ (one valley, 0.10 eV higher) and at M (one valley, 0.20 eV higher). Valleys with a barrier of under 15 meV between them count as one.", "The undoped crystal's own electrons and holes change the coefficient by 10 μV/K or more up to 10¹⁸ per cm³ at 600 K and up to 10¹⁹ at 900 K, and the second set's often at heavier doping and lower temperature too. Those values hang on the gap, and on giving electrons and holes the same relaxation time.", "A null Seebeck coefficient at one doping is where the Fermi level would lie over 0.5 eV beyond the gap, which wasn't calculated.", "The highest power factor is sought among the dopings of 10¹⁷ to 10²¹ per cm³ that give the coefficient the carriers' own sign, and leave the Fermi level within 0.5 eV of the gap. At 300, 600 and 900 K it is still rising at one of those limits. At 300 and 600 K its coefficient is under 100 μV/K in size, so the carriers' own conduction of heat would leave a poor thermoelectric.", "The remaining notes are on the crystal's structure and ground state.", "In r²SCAN, a gap as narrow as this crystal's is often half the real one, or less."]}, "run_times": {"this_property": ["r²SCAN+SOC single point with band energies, 4 runs (6 atoms, 150 k-points): from 6 s (bands at 40 k-points) to 15 s (bands at 206 k-points) on 16 vCPUs (AMD EPYC), summing to 42 s.", "r²SCAN+SOC single point with band energies, 2 runs (6 atoms, 150 k-points, bands at 12 k-points): 13 to 15 s each on 4 vCPUs.", "Gaussian-process model of a hybrid's correction to the bands, 3 runs: 1 to 2 s each on 4 vCPUs (Intel Xeon), summing to 5 s.", "HSE06+SOC single point with band energies, 2 runs (6 atoms, 75 k-points, light settings): 35 s (bands at 14 k-points) and 36 s (bands at 18 k-points) on 16 vCPUs (AMD EPYC).", "BoltzTraP2, band interpolation and Boltzmann transport (6 atoms, 8 bands, 411 irreducible k-points): 13 s on 4 vCPUs (Intel Xeon).", "BoltzTraP2, band interpolation and search for valleys (6 atoms, 8 bands, 411 irreducible k-points): 13 s on 4 vCPUs (Intel Xeon).", "Together these used 34 vCPU-minutes."]}}